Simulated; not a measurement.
{"property": "core-level binding energies and their shifts (XPS)", "surface": "bare GaN(10-10)", "species": "RuCp2 (bis(cyclopentadienyl)ruthenium), adsorbed whole. Its Ru is bonded to 1 Ga of the surface; 1 of its C is bonded to 1 N of the surface.", "structure_from": "r²SCAN+rVV10 in our DFT code relaxed it, after a search with a learned potential. It's the lowest structure found in which the adsorbate stays whole, and its reactions, which may lead lower, weren't searched for. In that functional it lies at -1.70 eV from the clean slab and the free adsorbate.", "series": ["Core levels after adsorption of compounds of Ru on bare GaN(10-10), changing the ligands", "Core levels after adsorption of the compounds MCp2 on bare GaN(10-10), changing the central atom M", "Core levels after adsorption of RuCp2 on the bare nonpolar faces of hexagonal semiconductors, changing the compound", "Core levels after adsorption of RuCp2 on GaN(10-10), changing how the surface is ended"], "slab": "The slab was cut from the bulk crystal, with 4 bilayers and a bare, relaxed back. The lowest 2 are held. Here its cell has 48 Ga, 48 N, Ru, 10 C and 10 H in all, on 0.99 nm², which makes 1.01 of the added species per nm².", "definition": "A binding energy is the energy that takes one electron out of that atom's core shell, with the other electrons relaxed and the nuclei held, as in the main line of an X-ray photoelectron spectrum (XPS). It counts from the clean face's vacuum level, with the substrate's own lines held where they are on the clean face, as spectra are aligned in practice. A measured spectrum counts from the sample's Fermi level, and so lies several eV lower, so it's the distances between the lines here, the substrate's included, that compare with one. A shift is this line less the other, so that a positive one is a higher binding energy. Its initial-state part is the change in the depth of the shell's Kohn–Sham level without a hole, and its final-state part is the rest, which is negative where the hole is better screened. Satellites, multiplets and vibrations are left out.", "method": "Plane-wave PAW DFT in VASP 6.6.1, in r²SCAN, HSE06 and PBEsol, all on that one structure, with a cutoff of 450 eV, real-space projectors, Gaussian smearing of 0.05 eV, the Γ point, and the Coulomb kernel cut off across the vacuum. The PAW files are Ga_d, N_GW, Ru, C and H. Each energy is the difference of two self-consistent total energies, with and without the hole (ΔSCF). The hole is spherical and has no spin, and the rest of the core is frozen. The runs have no spin. The electron leaves the slab. Our own classical correction turns the thin slab, with a hole in every cell, into a thick solid with one hole. It treats the hole as a charge in a layered dielectric (after Komsa and Pasquarello, Phys. Rev. Lett. 110, 095505, 2013), whose permittivity is the slab's own answer to a field in r²SCAN. With a hole the bands' fillings are held, with few or no empty bands, so VASP's warnings of too few bands and of their order are expected. The energy is minimised until a step gains under 3 meV, or for at most 16 steps (twice, if those still gain over 30), in PBEsol from the ground state's orbitals, and then in each other functional from the last one's. That aims at the state which grows out of the ground state, though where the hole pulls an empty level down, electrons can drift into it. Charges are Bader's, from critic2, and count the hole's own. They're only a rough guide to a shift, since a hole makes its atom's basin swell, and the border between two atoms of one element moves easily. So a species' gain of Bader electrons overstates what the hole draws from the slab, most of all where its atom is bonded to the surface. A bond here is a distance within about 0.4 Å of the sum of two covalent radii.", "scale": "The calculation gives only differences, so each functional is made to match one measured line of each element, which no shift depends on: Ru 3d5/2 at 280 eV from the Fermi level in ruthenium (as given by the X-Ray Data Booklet), with HSE06 made to match r²SCAN on RuCp2 gas instead; C 1s at 290.84 eV in CH4 gas (as given by Wang and Chong, 2025); Ga 2p3/2 at 1116.4 eV from the Fermi level in gallium (as given by the X-Ray Data Booklet), with HSE06 made to match r²SCAN on GaMe3 gas instead; N 1s at 405.52 eV in NH3 gas (as given by Jana and Herbert, 2023). ", "known_errors": "Our lab check was on OH, water and small molecules on oxides, half of them on TiO₂. r²SCAN missed 14 measured shifts between two lines of one element in one sample by 0.30 eV on average, or 11% of their mean size (HSE06 by 0.31 eV and PBEsol by 0.29 eV), and by 1.1 at most, and had the right sign in 14 of the 14 of 0.2 eV or more. It missed 4 distances between lines of unlike elements by 0.34 eV on average, or 0.16% (HSE06 by 0.26 eV and PBEsol by 0.53 eV), and by 0.5 at most. That met our own marks. It had no case like this one, with such a species on this sort of substrate, so these values' errors may be larger. A transition metal's own line in a compound is less sure: r²SCAN missed 6 measured shifts of Ti, Cr, Fe and Co between gases by 0.45 eV on average, or 18% (HSE06 by 0.30 eV). The scale of Ru and Ga is set in a metallic crystal, and carries over to other materials less well. On such scales r²SCAN's binding energies of gases were off from measurements by -0.1 to +0.1 eV for Sn, -1.2 to -0.3 eV for Ti, -1.1 to -0.3 eV for Cr, +0.3 to +0.4 eV for Fe and +0.2 to +0.9 eV for Co (at most 0.3%), and no other element was tested. A distance between such a line and another element's has that error too, and shifts between like compounds should be surer. On the molecules by which we chose the PAW files, r²SCAN's shifts differed on average from those of all-electron PySCF, whose whole core relaxes, by 0.34 eV for Ru (5%; 3 molecules; 0.07 eV in the final-state part alone), 0.05 eV for C (1%; 10 molecules; 0.03 eV in the final-state part alone), 0.04 eV for Ga (2%; 4 molecules; 0.29 eV in the final-state part alone) and 0.04 eV for N (1%; 8 molecules; 0.02 eV in the final-state part alone). In tests on a few insulators and semiconductors, a line moved by 0.03 eV on average and 0.16 at most with the holes twice as far apart, at the same coverage (21 holes, in PBEsol); by 0.03 eV on average and 0.10 at most with a thicker slab (9 holes, in PBEsol); by 0.01 eV on average and 0.08 at most with a finer k-mesh (15 holes, in PBEsol); by 0.03 eV on average and 0.13 at most with a cutoff of 600 eV and exact projectors (9 holes, in r²SCAN). Between our thin slabs of one compound, the distance of the substrate's own lines from each other varies by up to about 0.4 eV (0.7 in SrTiO₃). No shift of a surface species from a free molecule was checked against measurements, and such a one also has the error of the face's vacuum level. The lines are for this coverage, and include the field of the species in the other cells. In three PBEsol tests outside metals, a quarter of the coverage moved a line by 0.14 to 0.37 eV, or 14 to 27% of the species' change to the vacuum level. A line also depends on its structure: bonds 0.02 Å shorter moved one molecule's Hf 4f by 0.22 eV.", "doubts_on_the_structure": ["It counts as whole, but has 1 Ru–C bond stretched by over 18%, and so has gone part of the way to a reaction."], "substrate": {"about": "Its own lines are of a hole on one atom near the clean slab's middle, which is only 5 Å under its outermost atoms, moved by their initial-state shifts to the mean of that element's atoms there.", "binding_energy_eV": {"Ga 2p3/2": {"r²SCAN": 1121.56, "HSE06": 1121.52, "PBEsol": 1121.49}, "N 1s": {"r²SCAN": 401.79, "HSE06": 401.79, "PBEsol": 402.08}}, "electronic_permittivity_in_the_slab's_middle_in_r²SCAN": 6.0, "change_of_the_vacuum_level_from_the_clean_face's_in_r²SCAN_eV": -1.0}, "lines": [{"line": "Ru 3d5/2", "atom": "Ru1", "which_is": "Ru in RuCp2, bonded to 9 C, and to Ga of the surface", "atoms_like_it_with_itself": 1, "bond_lengths_ang": {"C": "2.13 to 2.23", "surface Ga": [2.53]}, "height_over_the_clean_face's_outermost_heavy_atom_ang": 2.8, "binding_energy_eV": {"r²SCAN": 285.41, "HSE06": 285.32, "PBEsol": 285.32}, "shifts": [{"from": "free RuCp2's Ru bonded to 10 C", "eV": {"r²SCAN": -0.35, "HSE06": -0.45, "PBEsol": -0.4}, "initial-state_part_in_r²SCAN_eV": 1.26, "final-state_part_in_r²SCAN_eV": -1.61}], "in_r²SCAN": {"bader_charge_without_and_with_the_hole_e": [0.43, 0.15], "species'_gain_of_bader_electrons_with_the_hole": 0.38, "correction_for_the_hole's_images_already_included_eV": 3.7}}, {"line": "C 1s", "atom": "C2", "which_is": "C in RuCp2, bonded to H and 2 C, and to N of the surface", "atoms_like_it_with_itself": 1, "bond_lengths_ang": {"H": [1.13], "C": [1.52, 1.52], "surface N": [1.48]}, "height_over_the_clean_face's_outermost_heavy_atom_ang": 1.4, "binding_energy_eV": {"r²SCAN": 290.58, "HSE06": 290.62, "PBEsol": 290.64}, "shifts": [{"from": "free RuCp2's C bonded to H, 2 C and Ru", "eV": {"r²SCAN": 0.49, "HSE06": 0.45, "PBEsol": 0.42}, "initial-state_part_in_r²SCAN_eV": 1.77, "final-state_part_in_r²SCAN_eV": -1.28}], "in_r²SCAN": {"bader_charge_without_and_with_the_hole_e": [0.34, -0.74], "species'_gain_of_bader_electrons_with_the_hole": 0.65, "correction_for_the_hole's_images_already_included_eV": 3.56}}, {"line": "C 1s", "atom": "C3", "which_is": "C in RuCp2, bonded to H, 2 C and Ru", "atoms_like_it_with_itself": 2, "bond_lengths_ang": {"H": [1.08], "C": [1.42, 1.52], "Ru": [2.23]}, "height_over_the_clean_face's_outermost_heavy_atom_ang": 2.3, "binding_energy_eV": {"r²SCAN": 288.83, "HSE06": 288.85, "PBEsol": 289.02}, "shifts": [{"from": "free RuCp2's C bonded to H, 2 C and Ru", "eV": {"r²SCAN": -1.25, "HSE06": -1.32, "PBEsol": -1.2}, "initial-state_part_in_r²SCAN_eV": 0.41, "final-state_part_in_r²SCAN_eV": -1.66}], "in_r²SCAN": {"bader_charge_without_and_with_the_hole_e": [-0.18, -1.17], "species'_gain_of_bader_electrons_with_the_hole": 0.32, "correction_for_the_hole's_images_already_included_eV": 3.68}}, {"line": "C 1s", "atom": "C4", "which_is": "C in RuCp2, bonded to H, 2 C and Ru", "atoms_like_it_with_itself": 7, "bond_lengths_ang": {"H": [1.08], "C": [1.42, 1.43], "Ru": [2.13]}, "height_over_the_clean_face's_outermost_heavy_atom_ang": 3.6, "binding_energy_eV": {"r²SCAN": 289.77, "HSE06": 289.79, "PBEsol": 289.88}, "shifts": [{"from": "free RuCp2's C bonded to H, 2 C and Ru", "eV": {"r²SCAN": -0.31, "HSE06": -0.38, "PBEsol": -0.34}, "initial-state_part_in_r²SCAN_eV": 0.92, "final-state_part_in_r²SCAN_eV": -1.23}], "in_r²SCAN": {"bader_charge_without_and_with_the_hole_e": [-0.13, -1.2], "species'_gain_of_bader_electrons_with_the_hole": 0.31, "range_of_the_like_atoms'_initial-state_shifts_from_this_one_eV": [-0.13, 0.16], "correction_for_the_hole's_images_already_included_eV": 3.83}}, {"line": "Ga 2p3/2", "atom": "Ga5", "which_is": "surface Ga bonded to 3 N, and to Ru of the species", "atoms_like_it_with_itself": 1, "bond_lengths_ang": {"N": [2.01, 2.02, 2.02], "species Ru": [2.53]}, "height_over_the_clean_face's_outermost_heavy_atom_ang": 0.3, "binding_energy_eV": {"r²SCAN": 1121.3, "HSE06": 1121.27, "PBEsol": 1121.25}, "shifts": [{"from": "the substrate's own line", "eV": {"r²SCAN": -0.27, "HSE06": -0.24, "PBEsol": -0.24}, "initial-state_part_in_r²SCAN_eV": -0.07, "final-state_part_in_r²SCAN_eV": -0.2}], "in_r²SCAN": {"bader_charge_without_and_with_the_hole_e": [1.24, 1.38], "correction_for_the_hole's_images_already_included_eV": 3.5}}, {"line": "N 1s", "atom": "N6", "which_is": "surface N bonded to 3 Ga, and to C of the species", "atoms_like_it_with_itself": 1, "bond_lengths_ang": {"Ga": [1.94, 1.94, 2.02], "species C": [1.48]}, "height_over_the_clean_face's_outermost_heavy_atom_ang": 0.0, "binding_energy_eV": {"r²SCAN": 402.2, "HSE06": 402.21, "PBEsol": 402.47}, "shifts": [{"from": "the substrate's own line", "eV": {"r²SCAN": 0.42, "HSE06": 0.42, "PBEsol": 0.39}, "initial-state_part_in_r²SCAN_eV": 0.07, "final-state_part_in_r²SCAN_eV": 0.35}], "in_r²SCAN": {"bader_charge_without_and_with_the_hole_e": [-1.42, -1.27], "correction_for_the_hole's_images_already_included_eV": 3.42}}], "agreement_of_the_functionals": {"shifts_whose_sign_they_agree_on": 6, "shifts_whose_sign_they_disagree_on": 0, "their_mean_span": "0.07 eV, or 13% of the shifts' mean size"}, "clean_face's_top_atoms'_binding_energies_in_r²SCAN_eV": ["N bonded to 3 Ga, 0.0 Å deep: 400.98", "Ga bonded to 3 N, 0.3 Å deep: 1122.21", "Ga bonded to 4 N, 0.8 Å deep: 1121.22", "N bonded to 4 Ga, 0.9 Å deep: 402.21"], "structure": {"about": "In Å, with z along the outward normal. The atoms with lines are numbered, and the rest of the species and the slab's nearest atoms follow.", "cell_ang": [[10.845, 0.0, 0.0], [-4.937, 9.095, 0.0], [0.0, 0.0, 25.0]], "atoms": ["Ru1 0.00 0.00 0.00", "C2 -1.16 2.09 -1.38", "C3 0.10 2.16 -0.53", "C4 -0.26 1.95 0.82", "Ga5 0.01 -0.06 -2.53", "N6 -0.95 1.70 -2.79", "C 1.65 -1.49 -0.09", "C 0.39 -2.19 -0.08", "C -0.27 -1.89 1.14", "C 0.57 -1.01 1.88", "C 1.76 -0.76 1.13", "H 2.40 -1.56 -0.86", "H 0.04 -2.87 -0.84", "H -1.23 -2.27 1.45", "H 0.34 -0.58 2.85", "H 2.59 -0.14 1.42", "C -1.51 1.26 0.83", "C -1.89 1.06 -0.53", "H -1.71 3.08 -1.37", "H 0.97 2.71 -0.85", "H 0.31 2.24 1.70", "H -2.06 0.92 1.70", "H -2.82 0.61 -0.84", "Ga -2.64 1.43 -3.70", "Ga 0.21 2.97 -3.69", "N 1.66 0.12 -3.68", "N -1.04 -1.34 -3.67", "N 1.88 3.17 -2.86", "N -3.72 0.13 -2.85", "Ga -2.52 4.61 -3.09", "N -3.38 6.18 -2.87", "N -0.61 7.72 -2.82", "Ga -2.31 7.53 -3.64", "Ga -5.09 6.02 -3.64", "N -6.18 4.70 -2.82", "N -3.55 3.14 -3.73", "N -0.74 4.67 -3.73", "Ga -2.82 -1.44 -3.08", "Ga 2.71 1.57 -3.08", "N -2.30 0.91 -5.56", "N 0.46 2.41 -5.56", "Ga -1.36 -0.80 -5.55", "Ga 1.37 0.68 -5.55"]}, "run_times": ["the ground state of a slab in VASP, in PBEsol and then r²SCAN and then HSE06, with its answer to a field (117 atoms): 2,723 s on 16 vCPUs (Intel Xeon).", "a core hole of a slab in VASP, in PBEsol and then r²SCAN and then HSE06, 6 runs (117 atoms): 978 to 1,529 s each on 16 vCPUs (AMD EPYC, Intel Xeon)."]}